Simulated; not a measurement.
{"formula": "YAl3(BO3)4", "space_group": "R32", "property": "the elastic constants, and the bulk, shear and Young's moduli", "method": {"name": "small strains, starting from the crystal as relaxed in PBE+D3", "program": "our DFT code", "run_in": "PBE+D3", "as_run": ["Our DFT code strained the relaxed crystal, in PBE+D3."], "by_quantity": ["bulk modulus: PBE+D3, Hill's mean"], "in_general": "The cell is strained slightly along each independent direction, its atoms are relaxed, and the elastic constants are read from the stresses, in the ground state's own method and magnetic order. The moduli are Hill's means for a dense polycrystal at 0 K. They say how a perfect crystal gives at first, and nothing of when it yields or breaks. Our DFT code, VASP or ABINIT gives the forces and stresses, and our own scripts fit the constants to them. Outside our DFT code they also relax the atoms, and they correct VASP's stress for its cutoff."}, "notes": ["Our DFT code strained the relaxed crystal, in PBE+D3."], "values": {"bulk_modulus_in_GPa": 194, "shear_modulus_in_GPa": 85, "Young's_modulus_in_GPa": 223}, "structure": {"cell": {"a": 9.324, "c": 7.247}, "sites": [["Y", "3a", 0, 0, 0], ["Al", "9d", 0.4447, 0, 0], ["B", "3b", 0, 0, 0.5], ["B", "9e", 0.5566, 0, 0.5], ["O", "9e", 0.1487, 0, 0.5], ["O", "9e", 0.4083, 0, 0.5], ["O", "18f", 0.0327, 0.8163, 0.1877]], "relaxed_in": "PBE+D3", "starting_structure": "a calculated one from the Materials Project"}, "notes_on_the_results": {"notes": ["Elastic constants in GPa (atoms relaxed under strains of about 1%, x along a and y in the plane of a and b): C₁₁ = 395, C₁₂ = 200, C₁₃ = 94.0, C₃₃ = 259, C₄₄ = 69.3, C₁₄ = 23.9.", "A polycrystal, by Hill's mean: bulk modulus 194 GPa, shear modulus 85.4 GPa, Young's modulus 223 GPa, Poisson's ratio 0.31."]}, "run_times": {"this_calculation": ["Our DFT code, PBE+D3 relaxation in a fixed cell for the elastic constants, 4 runs (20 atoms, 100 k-points): from 18 s (8 steps) to 34 s (6 steps) on 16 vCPUs (AMD EPYC), summing to 98 s.", "Our DFT code, PBE+D3 relaxation in a fixed cell for the elastic constants (20 atoms, 100 k-points, 3 steps): 13 s on 4 vCPUs (AMD EPYC).", "Together these used 27 vCPU-minutes."]}}